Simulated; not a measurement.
{"material": "amorphous Mo₅₄B₄₀W₆", "nominal_atomic_percent": {"B": 40.0, "Mo": 54.0, "W": 6.0}, "how_its_cells_were_made": "The learned potential PET-MAD-S 1.6 cooled 6 melts of about 100 atoms (starting temperature 3600 to 4100 K) at 100 to 110 K/ps, with its pressure corrected to DFT's, to 45% of their starting temperature, and then to 300 K in a few ps. VASP, in r²SCAN at one k-point, without spin, then relaxed each glass's atoms and volume at 0 K. So fast a quench leaves more disorder than a real glass has, and the composition may really crystallise or unmix.", "cell": "Number 2 of 6. One cell's values scatter about the glass's.", "atoms_in_the_cell": {"B": 40, "Mo": 54, "W": 6}, "structure": {"method": "A learned potential's quench, relaxed in r²SCAN by VASP.", "cubic_cell_side_angstrom": 10.628, "positions_angstrom": {"B": [[6.51, 3.33, 2.87], [3.15, 4.61, 2.92], [3.08, 5.12, 1.13], [0.24, 3.13, 2.06], [6.18, 7.07, 8.92], [5.92, 10.18, 4.82], [6.14, 7.81, 7.3], [9.8, 1.29, 8.54], [0.43, 8.55, 1.27], [4.81, 7.44, 4.32], [2.15, 5.59, 4.17], [3.8, 2.2, 10.42], [0.03, 6.2, 0.34], [3.58, 8.84, 9.95], [5.32, 8.85, 0.84], [1.03, 7.55, 2.65], [9.25, 0.12, 6.86], [6.12, 8.52, 4.47], [2.71, 5.84, 9.01], [8.81, 5.08, 8.95], [9.11, 6.45, 10.07], [8.93, 8.08, 5.8], [6.3, 3.52, 10.18], [1.76, 3.18, 6.92], [0.37, 3.94, 6.14], [2.28, 4.22, 8.33], [10.26, 0.05, 9.74], [10.38, 8.78, 2.92], [9.38, 9.04, 7.29], [2.15, 9.45, 6.34], [7.93, 2.86, 3.69], [4.14, 0.98, 2.6], [8.44, 5.29, 4.76], [2.67, 1.27, 3.65], [5.66, 4.99, 6.44], [8.27, 0.22, 2.69], [3.56, 8.65, 1.12], [4.32, 0.47, 4.49], [7.25, 3.7, 1.06], [2.7, 9.98, 4.61]], "Mo": [[2.43, 7.74, 4.85], [4.6, 6.92, 10.5], [9.26, 5.13, 6.66], [7.91, 5.13, 2.73], [4.61, 9.4, 3.04], [5.22, 4.82, 1.81], [9.53, 10.08, 1.13], [0.17, 9.7, 5.04], [8.2, 8.98, 3.74], [9.49, 4.38, 0.42], [8.26, 10.27, 8.95], [2.66, 2.76, 1.68], [3.45, 10.49, 8.21], [6.41, 1.12, 3.42], [0.22, 1.81, 0.22], [8.6, 1.07, 4.84], [7.33, 9.52, 6.42], [4.08, 3.47, 6.89], [6.28, 7.21, 2.42], [2.52, 7.98, 8.2], [7.92, 1.98, 7.27], [1.65, 9.88, 10.41], [1.45, 4.31, 10.47], [0.02, 1.8, 6.27], [3.35, 6.86, 2.59], [8.06, 2.17, 9.96], [10.37, 3.4, 8.41], [4.53, 6.33, 7.64], [0.33, 7.62, 6.75], [8.22, 7.21, 8.07], [6.82, 4.21, 8.1], [1.93, 3.4, 4.52], [0.38, 5.97, 8.8], [6.78, 10.6, 0.87], [6.86, 6.67, 5.46], [8.75, 2.17, 1.92], [4.33, 5.34, 4.79], [0.46, 1.2, 3.34], [10.24, 8.37, 9.66], [9.2, 7.17, 1.66], [1.93, 5.46, 6.45], [3.98, 0.15, 0.46], [5.54, 1.6, 9.01], [7.08, 5.57, 10.47], [4.45, 9.08, 6.06], [1.95, 7.18, 0.33], [5.48, 2.24, 1.16], [2.32, 2.02, 8.96], [5.6, 9.26, 8.96], [0.9, 5.26, 2.35], [1.88, 9.74, 2.5], [10.11, 6.79, 4.25], [2.61, 1.08, 5.97], [4.24, 4.19, 9.75]], "W": [[6.84, 3.65, 5.27], [0.63, 10.24, 7.82], [7.38, 8.19, 0.04], [4.42, 2.81, 3.94], [5.55, 1.24, 6.3], [9.86, 3.67, 4.18]]}}, "density": {"method": "The volume that VASP's r²SCAN gave after the learned potential's quench.", "known_error": "Against 31 measured amorphous metals it was 3% high on average, and its root-mean-square error in a change was 9%.", "g_per_cm3": 9.29}, "resistivity": {"method": "Calculated by the Kubo–Greenwood formula, in r²SCAN without spin, by our plane-wave PAW DFT code, at 500 eV on a shifted 3×3×3 mesh. The formula's delta function is broadened to a half-width of 0.1 eV at 1/e of its height. The conductivity is averaged over the axes. The structure is VASP's relaxed one, with no thermal motion, so the temperature enters only by the Fermi function. Spin–orbit coupling, localisation beyond the cell, and a real sample's impurities, voids and surfaces are left out.", "known_error": "It narrowly missed our bar on 93 measured amorphous metals with under 40% of Mn, Fe and Co. It was about 10% low on average, and the root-mean-square error of the logarithm was 26% (32% among films), against 53% for one constant. By a split made afterwards, the 71 that are based on transition metals give 21% against 28%, with 83% of clearly different pairs in the right order, where our bar is 85%. All ten that measure over 300 µΩ cm came out at 0.4 to 0.7 of that. Only one of the 93 held nitrogen, and none was a boride or phosphide of an early transition metal.", "at_300_k_microohm_cm": 150.0, "at_other_broadenings_microohm_cm": {"0.05 eV": 145.0, "0.2 eV": 149.0, "0.4 eV": 141.0}, "notes_on_the_results": {"cautions": ["Among the checked alloys that were calculated at 100 to 200 µΩ cm, one constant did as well as this method (22%), so a small difference from another such alloy may not be real."]}}, "density_of_states": {"method": "Our sums over the same levels, in r²SCAN without spin, by our plane-wave PAW DFT code, each broadened by exp(−x²/s²) with s = 0.15 eV, and counting both spins.", "known_error": "It wasn't checked against measurements. A measured Sommerfeld coefficient is larger than the bare one, by the electrons' coupling to vibrations and spins.", "at_the_fermi_level_per_ev_and_atom": 0.48}, "run_times": ["r²SCAN ground state and Kubo–Greenwood sums in our DFT code (100 atoms): 127 s on 16 vCPUs (AMD EPYC)."]}